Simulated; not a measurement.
{"formula": "SrLaRh2O6", "space_group": "Imm2", "property": "plasma frequency and Fermi velocity", "method": {"name": "r²SCAN", "program": "The DFT code and BoltzTraP2 26.3.1", "known_error": "In our tests on 28 metals, its plasma frequencies missed the measured ones by 13% in the median and were mostly too high, most of all in the magnets Fe and FeSn, at 1.7 and 2.6 times the measured."}, "notes": ["BoltzTraP2 interpolated the bands from 476 irreducible k-points. The sums over the Fermi surface are at 300 K, without spin–orbit coupling. The plasma frequency is Drude's, unscreened. All electrons are taken to have one mean free path λ, which isn't calculated. Correlations that make electrons heavier are left out.", "These are the figures of the magnetic order that is given, and can change much with that order.", "The remaining notes are on the crystal's structure and ground state.", "Without a U, r²SCAN can turn an insulating oxide or halide with moments into a metal.", "r²SCAN can give a metal moments that are too large, or that the real one lacks, and can choose the wrong order."], "caution": "The crystal's structure or ground state is in some doubt; see the notes after the results.", "structure": {"cell": {"a": 5.484, "b": 7.926, "c": 5.652}, "sites": [["Sr", "2a", 0, 0, 0], ["La", "2b", 0, 0.5, 0.0157], ["Rh", "4d", 0, 0.2498, 0.5075], ["O", "2a", 0, 0, 0.4228], ["O", "2b", 0, 0.5, 0.5991], ["O", "8e", 0.2454, 0.3026, 0.2518]], "relaxed_in": "r²SCAN", "starting_structure": "a calculated one, made by putting other elements into a structure from the Materials Project or the Crystallography Open Database and relaxing it with the learned potential PET-OMat"}, "values": {"plasma_frequency_eV": 1.64, "rms_fermi_velocity_1e5_m_per_s": 1.78, "resistivity_times_mean_free_path_1e-16_ohm_m2": 35.5, "lowest_plasma_frequency_eV": 1.33, "highest_plasma_frequency_eV": 1.82, "resistivity_times_mean_free_path_along_best_axis_1e-16_ohm_m2": 31.9, "resistivity_times_mean_free_path_along_worst_axis_1e-16_ohm_m2": 45.5, "spin_polarisation_of_current_percent": -100}, "ground_state": {"method": "r²SCAN", "program": "dft", "energy_above_hull_meV_per_atom": 15, "magnetic_order": "ferromagnetic", "kind_of_order_is_decided_in_this_method": false}, "notes_on_the_results": {"notes": ["The plasma frequency is 1.82 eV along c, 1.72 along a and 1.33 along b, with a root mean square of 1.64.", "The resistivity times λ is 31.9 × 10⁻¹⁶ Ω m² along a, 32.0 along c and 45.5 along b, with a harmonic mean of 35.5.", "The mean plasma frequency is 0.05 eV for the majority spin and 1.63 eV for the minority spin, which add in squares. In these sums the two spins have 0.00 and 0.40 states per eV and atom. With one relaxation time, the current's spin polarisation is 100%, in favour of the minority spin.", "The remaining notes are on the crystal's structure and ground state.", "The crystal's relaxation began in space group R32 with 10 atoms in the primitive cell, and didn't keep that symmetry.", "Another structure of this formula, one built by analogy with a form of SrPrMn₂O₆, in space group Pmn2_1, lies 14 meV per atom below the crystal.", "The magnetic order is undecided, since the lowest states are too close to rank with confidence."]}, "run_times": {"this_property": ["r²SCAN single point with band energies, 3 runs (10 atoms, 9×9×9 k-mesh, spin-polarised): from 35 s (bands at 320 k-points) to 2.0 min (bands at 476 k-points) on 16 vCPUs, summing to 3.5 min.", "BoltzTraP2, band interpolation and Boltzmann transport, 2 runs (10 atoms, 7 bands): 4 s (164 irreducible k-points) and 4 s (476 irreducible k-points) on 4 vCPUs (AMD EPYC).", "Together these used 57 vCPU-minutes."]}}